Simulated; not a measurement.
{"formula": "Tl2PbPuSe4", "space_group": "P2/m", "property": "magnetic ground state among collinear orders", "method": {"name": "r²SCAN+rVV10", "program": "dft", "known_error": "On compounds of Ce, Yb and the actinides in our tests, it told rightly whether a magnet has a net moment or is an antiferromagnet in 29 of 41, and gave moments to 30 of 43 that have no magnetic order."}, "notes": ["The moments are spins alone, and a site's is that within a sphere whose radius is about 0.4 of its atom's shortest bond.", "A label such as Se1 counts that element's sites, in the structure's order.", "The values with spin–orbit coupling rest on a further run, with no atom moved and the spins started along c. All the others leave it out. A small change in an actinide's spin doesn't show that the coupling matters little.", "A partly filled 5f shell has several states in r²SCAN, and a calculation can end in one that is up to 0.1 eV per atom above the lowest, with another gap and another ranking of the magnetic orders.", "The moments on plutonium are the spins alone, without the orbital moment, which opposes the spin and is usually as large or larger. The real moments on plutonium, and their order, may be quite different, or they may vanish. With five 5f electrons plutonium's real moment is about 1 μB at most, and with six it is zero, so a larger spin here doesn't mean a larger real moment.", "r²SCAN puts the filled 5f levels of plutonium too high and the empty ones too low, which can close a gap.", "r²SCAN+rVV10 can give a metal moments that are too large, or that the real one lacks, and can choose the wrong order."], "caution": "Some of these results are doubtful; see the notes after them.", "values": {"magnetic_order": "antiferromagnetic", "kind_of_order_is_decided_in_this_method": true, "net_moment_μB_per_formula_unit": 0.0, "site_moments_μB": {"Pu": [4.36, -4.36], "Se1": [0.1, -0.1]}, "with_spin_orbit": {"sizes_of_spin_moments_μB": {"Pu": 4.12}}, "without_it_on_the_same_k_points": {"sizes_of_spin_moments_μB": {"Pu": 4.36}}, "list_of_orders": [{"order": "the ground state's order (spins opposed in all of the Pu–Pu pairs at 4.21 Å, all at 7.50 Å and none at 7.86 Å)", "energy_meV_per_magnetic_atom": -8.2}, {"order": "spins opposed in all of the Pu–Pu pairs at 4.21 Å, half at 7.50 Å and all at 7.86 Å", "energy_meV_per_magnetic_atom": -8.1}, {"order": "spins opposed in all of the Pu–Pu pairs at 4.21 Å, none at 7.50 Å and all at 7.86 Å", "energy_meV_per_magnetic_atom": -7.3}, {"order": "spins opposed in all of the Pu–Pu pairs at 4.21 Å, all at 7.50 Å and all at 7.86 Å", "energy_meV_per_magnetic_atom": -7.1}, {"order": "parallel spins", "energy_meV_per_magnetic_atom": 0}]}, "structure": {"cell": {"a": 7.44, "b": 4.274, "c": 7.87, "beta": 108.05}, "sites": [["Tl", "1a", 0, 0, 0], ["Tl", "1e", 0.5, 0.5, 0], ["Pb", "1f", 0, 0.5, 0.5], ["Pu", "1g", 0.5, 0, 0.5], ["Se", "2m", 0.2629, 0, 0.7166], ["Se", "2n", 0.2801, 0.5, 0.2898]], "relaxed_in": "r²SCAN+rVV10", "starting_structure": "a calculated one from the Alexandria database"}, "ground_state": {"method": "r²SCAN+rVV10", "program": "dft", "energy_above_hull_meV_per_atom": 14}, "notes_on_the_results": {"notes": ["Spin–orbit coupling's changes are from two runs, with it and without it. The run without it is a repeat from larger moments, since a first one ended in another state. The run without it has the ground state's energy to within 3 meV per atom, and no repeat with it ended clearly lower, though a few starts can't rule out a lower state.", "By their coarse meshes of k-points, the list's energies can be several meV off.", "Spins are opposed in all of the Pu–Pu pairs at 4.27 Å. The spins form alternating (110) layers, 3.7 Å apart.", "This is the lowest state found from nine collinear starts. The list's distances and energies, per Pu, are from rougher runs with fewer k-points, on the structure to which parallel spins first relaxed. With the two compared states relaxed and with the full k-points, this state lies 11.0 meV per Pu below parallel spins. The list leaves out further states, from −6.0 up.", "The ground state's bands, in r²SCAN+rVV10, touch or overlap only slightly, and that functional can close a real gap."]}}